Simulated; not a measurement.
{"formula": "NaCuPuCl6", "space_group": "P-31c", "property": "Bader charges", "method": {"name": "r²SCAN+U+rVV10 (U = 3 eV on Cu), with Bader's analysis of the density", "program": "our DFT code", "known_error": "In our tests on over 100 crystals, our DFT code's and VASP's mean charges of an element differed by 0.01 e in the median, and by about 0.3 e at most, in perchlorates, where our DFT code's match a calculation with all the electrons."}, "notes": ["A Bader charge is not an oxidation state: in a salt it's usually smaller, and in an alloy it also counts how the atoms share the space.", "Our own script averages the atoms' charges, and gives any maximum of the density on a bond between two like atoms of a non-metal or metalloid to those atoms.", "The values leave out spin–orbit coupling.", "The remaining notes are on the crystal's structure and ground state.", "A partly filled 5f shell has several states in r²SCAN, and a calculation can end in one that is up to 0.1 eV per atom above the lowest, with another gap and another ranking of the magnetic orders.", "r²SCAN puts the filled 5f levels of plutonium too high and the empty ones too low, so the real gap may be much wider than r²SCAN's, as it was by 1.5 to 2 eV in our tests of three dioxides.", "r²SCAN+U+rVV10 can choose the wrong magnetic order, or give one to a crystal that really has none."], "caution": "The crystal's structure or ground state is in some doubt; see the notes after the results.", "structure": {"cell": {"a": 6.469, "c": 12.257}, "sites": [["Na", "2b", 0, 0, 0], ["Cu", "2c", "1/3", "2/3", 0.25], ["Pu", "2d", "2/3", "1/3", 0.25], ["Cl", "12i", 0.011, 0.3548, 0.1299]], "relaxed_in": "r²SCAN+U+rVV10 (U = 3 eV on Cu)", "starting_structure": "a calculated one from the Alexandria database"}, "values": {"mean_charges_e": {"Na": 0.89, "Cu": 0.74, "Pu": 2.25, "Cl": -0.65}, "mean_basin_volumes_Å3": {"Na": 9.2, "Cu": 12.1, "Pu": 18.1, "Cl": 30.4}}, "ground_state": {"method": "r²SCAN+U+rVV10", "program": "our DFT code", "energy_above_hull_meV_per_atom": 43, "magnetic_order": "ferromagnetic", "kind_of_order_is_decided_in_this_method": false}, "notes_on_the_results": {"notes": ["The remaining notes are on the crystal's structure and ground state.", "The ground state's moments on plutonium are the spins alone, without the orbital moments that spin–orbit coupling brings. The real moments on plutonium, and their order, may be quite different, or they may vanish.", "The magnetic order is undecided, since the lowest states are too close to rank with confidence.", "A distortion to a lower symmetry strains the crystal by up to 1.2% and shifts atoms by up to 0.03 Å, which is averaged out in the structure that is given."]}, "run_times": {"this_property": ["Our DFT code, r²SCAN+U+rVV10 single point with Bader charges (36 atoms, 54 k-points, spin-polarised): 5.7 min on 16 vCPUs (Intel Xeon)."]}}